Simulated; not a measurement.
{"formula": "La2RhZn3", "space_group": "Pmm2", "property": "optical response and colour of a metal", "method": {"name": "r²SCAN", "program": "dft", "known_error": "In our tests on 21 metals, its reflectance near 633 nm missed the measured one by 4 percentage points in the median, but by 19 to 28 in copper, TiN and AuAl₂, and in an earlier test by 38 in VN."}, "notes": ["The spectrum is that of independent particles, without local fields or spin–orbit coupling. The free electrons' damping isn't calculated, but taken as 0.1 eV. The transitions between bands are smeared by 0.1 eV, and their lifetimes, which would smooth peaks and dips, are left out.", "A reflectance is a flat surface's at normal incidence, and the colour is that of its mirror reflection in daylight. They and ε are means over polarisations. The film is free-standing and has that mean ε, and the sunlight is AM1.5G. The sphere is far smaller than the wavelength, and a value for a range is a mean over photon energy.", "r²SCAN misplaces the f levels of La, so the transitions from or to them are unreliable.", "The lowest plasmon is taken as the first energy at which ε₁ rises through zero with an ε₂ under 2, or under 5 if that zero is sharp. The strongest peak of energy loss can lie far higher. Over 8 eV ε₁ often grazes zero, so the plasmon can be many eV wide, and another zero could have counted. Its energy hasn't been tested against measurement."], "values": {"unscreened_plasma_energy_of_free_electrons_eV": 3.64, "least_unscreened_plasma_energy_over_polarisations_eV": 3.47, "polarisation_of_plasmon_and_onset": "none, as they are those of the mean ε", "lowest_plasmon_eV": 11.81, "interband_onset_eV": null, "reflectance_percent": {"450 nm": 55, "550 nm": 57, "633 nm": 63, "650 nm": 65}, "permittivity_at_633_nm": {"ε1": -8.6, "ε2": 14}, "interband_ε2": {"0.5 eV": 116, "0.75 eV": 78, "1 eV": 45, "1.25 eV": 29, "1.5 eV": 23, "2 eV": 13, "3 eV": 9.4, "5 eV": 6.0}, "plasmonic_quality_−ε1/ε2_at_633_nm": 0.62, "colour_CIELAB": {"L*": 80, "a*": 4, "b*": 3, "C*": 5}, "sunlight_absorbed_by_an_opaque_piece_percent": 34, "daylight_through_a_10_nm_film_percent": 32, "width_of_hyperbolic_range_eV": 0.0, "absorption_of_a_small_sphere_in_water_um2_per_um3": {"400 to 700 nm": 22, "700 to 1350 nm": 4.4}, "mean_interband_ε2_from_800_to_2500_nm": 54}, "structure": {"cell": {"a": 3.952, "b": 4.512, "c": 7.577}, "sites": [["La", "1a", 0, 0, 0], ["La", "1b", 0, 0.5, 0.4545], ["Rh", "1c", 0.5, 0, 0.2954], ["Zn", "1c", 0.5, 0, 0.6394], ["Zn", "1d", 0.5, 0.5, 0.1339], ["Zn", "1d", 0.5, 0.5, 0.7998]], "relaxed_in": "r²SCAN", "starting_structure": "a calculated one from the Alexandria database"}, "ground_state": {"method": "r²SCAN", "program": "dft", "energy_above_hull_meV_per_atom": 40, "magnetic_order": "none"}, "notes_on_the_results": {"notes": ["The free electrons' plasma energy is 3.64 eV (3.8 along a, 3.5 along b and 3.6 along c). With the transitions between bands, the lowest plasmon lies at 11.81 eV, where the mean ε₁ rises through zero and ε₂, with the free electrons' part, is 0.78.", "The mean ε₂ of the transitions between bands is already over 1 at 0.3 eV, the lowest energy that is looked at, so no onset is given. A clear window, in which it stays under 1 just above the plasmon, is looked for only where the plasmon lies under 5 eV.", "At 633 nm, depending on the polarisation, it reflects 61% along a, 66% along b and 64% along c, a contrast of 5 points.", "The absorption of a small sphere of it in water has no strong, clear peak between 0.5 and 5 eV, but rises to 75 μm² per μm³ by 5 eV. The sphere's plasmon needs ε₁ near −3.5 and a small ε₂.", "From 4.29 eV to 4.42 eV, ε₁ is negative for one polarisation and positive for another. But to count as hyperbolic it has to be larger in size than ε₂ in both, and no such range is 0.05 eV wide. Within that stretch it comes nearest at 4.36 eV, where ε is −1.7 + 5.9i along a, 0.15 + 5.7i along b and −1.3 + 4.7i along c."]}, "run_times": {"this_property": ["r²SCAN single point with independent-particle optics (6 atoms, 432 k-points, 216-point k-mesh for the optics, 108 bands, k·p interpolation between the k-points): 93 s on 4 vCPUs (AMD EPYC)."]}}